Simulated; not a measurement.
{"what": "the N 1s, Si 2p and O 1s XPS lines at a defect", "defect": "a dangling bond on Si, backed by three Si (a model of the Pb1 centre)", "passivant": "NH₂", "place": "0.7 Å into the Si from interface 2, Si(001) under SiO₂", "stack": "SiO₂ on Si(001)", "series": ["XPS lines: one dangling bond's passivants (at H136, a dangling bond on Si, backed by three Si (a model of the Pb1 centre)) in a stack of SiO₂ on Si(001), by the passivant", "XPS lines: NH₂ on the dangling bonds in a stack of SiO₂ on Si(001)"], "model": "The clean cell has 258 atoms and is 12.2 × 12.2 Å in the plane. It repeats 18 Å of Si and 12 Å of amorphous SiO₂, with no vacuum. In the plane the Si has r²SCAN's lattice constant (a = 5.444 Å). The film is one small, fully bonded network of about 2.3 g/cm³, which stands in for the glass. The channel's atoms with one, two and three bonds to O number 2, 6 and 2 at interface 1, and 4, 5 and 2 at interface 2. The cell is one of 48 networks that were annealed by switching bonds under a model of springs, with six H atoms on chosen sorts of site. The learned potential PET-MAD relaxed the lowest, and r²SCAN chose among eight for a low energy, a clean gap, a small field in the channel and a usual density. The cell was aged until 47 anneals and pushes with PET-MAD proposed nothing that r²SCAN put 0.01 eV lower. r²SCAN then relaxed its atoms and its period. A real interface has many local structures, and this is only one.", "method": "XPS binding energies by ΔSCF in VASP 6.6.1, with plane waves to 420 eV and PAW potentials, in the screened hybrid HSE06, the meta-GGA r²SCAN and the GGA PBEsol, each self-consistent. A binding energy is the total energy with one core electron taken from one atom, less the ground state's, with the atoms held. The valence electrons relax about the hole. The hole is spherical and has no spin, and the other core electrons are frozen, so there are no multiplets, spin–orbit splittings, satellites or widths. The structures were relaxed beforehand in our DFT code's HSE06. The runs have the one k-point (¼, ¼, ¼). The electron leaves the cell, and the hole's periodic images are removed by this study's own solution of Komsa and Pasquarello's model, with the layers' calculated optical permittivities. That leaves a lone hole at its nearest interface, with the thick layer on each side going on for ever, and with any layer of under 8.5 Å between them as it is. No layer has free carriers. The defect has the lowest form that a search found near its site, from starts that were built by rule or proposed by learned potentials. It's named as it was built, and its bonds show what it became. Only a few of the added and near atoms have a hole. Most near ones were picked for a bond to an added atom or for the largest change of their potential in our DFT code, so they aren't typical. Each charge has the spin that a search for lower electronic states found in our DFT code, and keeps it with the hole. Of the charges that stayed at the defect, those given are up to three that HSE06 has lowest as the Fermi level crosses the gap of Si, with the one at its top, and the neutral one of a bare O vacancy. None under −4 was tried, and those over +4 only for some impurities and added protons. The defect's own images are removed by that model too, with static permittivities, and its cell is lined up with the clean stack at the far atoms. The PAW files are H, N, O and Si_GW. VASP's warning from BRMIX comes once, as a charged cell's run starts from neutral atoms' densities, and is harmless there. Where mixing didn't settle, a run went on by direct minimisation, and any error from FEXCP is that first try's.", "known_errors": "Against measurements, this study's HSE06 values (r²SCAN's at metals) were off on average by 0.32 eV (28.4%) in 55 shifts of atoms at interfaces or defects (with the right sign in 50 of the 51 of 0.3 eV or more), 0.33 eV (12.1%) in 16 shifts between layers (with the right sign in 16 of the 16 of 0.3 eV or more) and 0.42 eV (42% of a typical shift of 1 eV) in 38 lines counted from another element's or from a metal's Fermi level. Our marks are 25% with nine right signs in ten for each of the first two groups, and 0.5 eV for the third. By those, the first misses. Without GeO₂'s values, whose miss led us to change Ge's PAW file, the first group was 0.29 eV (26.6%) off, and the first misses. 49 more measured values have no calculated one. A measured peak's assignment to a bonding is itself often inferred, and some were measured on another shell, as Ga's and Ge's 3d. Of the shifts in the first two groups, Si's 36 were 0.20 eV (10.8%) off; O's 12 were 0.50 eV (32.1%) off. As a test of the frozen core, HSE06's shifts between gas molecules were set against all-electron ΔSCF in PySCF: N 1s was, on average over 5 shifts, 0.07 eV (2%) off; Si 2p was, on average over 5 shifts, 0.26 eV (12%) too large; O 1s was, on average over 15 shifts, 0.02 eV (1%) off. In r²SCAN, a cell of twice the area moved six shifts in three clean stacks by up to 0.04 eV (4% of a shift of 1 eV), and a 4 × 4 mesh of k-points by up to 0.01. A shift between two layers includes this model's interface dipole. Its error can only be judged from the band offsets, which have the functional's own error too. In our DFT code's HSE06 its barrier for holes from Si into amorphous SiO₂, as a mean over its interfaces, is 0.74 eV (17%) under the median of 4 laboratories' measurements. Over this study's defects the size checks average 0.02, 0.03 and 0.07 eV at charges 0, ±1 and ±2 (about 9, 3 and 6% of the initial-state changes), though far-reaching forms have none. At ±3 and ±4, where few have one, the correction for the defect's images averages 0.4 eV (25%). No higher charge has one, so those are the least sure. ", "conventions": "A shift is positive where the binding energy is higher, and counts from a layer's mean line in the clean stack: Si 2p from that of the Si and O 1s from that of the amorphous SiO₂. A mean line is that of the layer's regular inner atoms, with their mean initial state and the mean screening of up to three of them. A shift's initial-state part is that of the core's Kohn–Sham level in the ground state, and its final-state part is the rest, which comes from how the hole is screened. Each binding energy is calculated as a difference from the same line in a gas, and put on an absolute scale by the measured N 1s at 405.56 eV in NH₃ (as given in Huang, J. Chem. Theory Comput., 20, 7990, 2024), Si 2p at 107.3 eV in SiH₄ (as given in Ozaki, arXiv:1607.05544, 2016) and O 1s at 539.9 eV in H₂O (as given in Huang, J. Chem. Theory Comput., 20, 7990, 2024). A shift uses no measured value. The valence edge of Si is its bulk's, at the layer's middle in the clean stack, in each functional's own bands, and a crystal's includes spin–orbit coupling. Its distance from this cell's last filled level is our DFT code's, with r²SCAN's for PBEsol. A measurement from the Fermi level is higher by that level's height over the edge. An IAO charge is an atom's charge in our DFT code's intrinsic atomic orbitals, in HSE06, without the hole. Atoms keep their numbers in the clean stack. A depth counts from the plane that divides two layers, which an interface's own atoms can lie on either side of. Both interfaces are Si(001) under SiO₂. Added atoms follow the last. A change is an atom's binding energy with the defect, less its own in the clean stack. Places in Å count from the defect's centre, with z across the layers.", "mean_lines_of_the_clean_stack": [{"line": "Si 2p", "layer": "Si", "inner_atoms": 90, "of_which_a_hole_counts_in_the_mean": 1, "shift_eV": "the zero", "Si 2p binding energy from the valence edge of Si, eV": {"HSE06": 99.15, "r²SCAN": 99.29, "PBEsol": 99.62}, "standard_deviation_of_their_initial_state_shifts_in_PBEsol_eV": 0.07, "slope_of_the_layer's_initial_state_shifts_along_z_in_PBEsol_eV_per_nm": 0.03, "part of the line that is screening by the other layers, in the continuum model, eV": 0.02}, {"line": "Si 2p", "layer": "amorphous SiO₂", "inner_atoms": 23, "of_which_a_hole_counts_in_the_mean": 3, "shift_eV": {"HSE06": 4.09, "r²SCAN": 4.21, "PBEsol": 3.82}, "Si 2p binding energy from the valence edge of Si, eV": {"HSE06": 103.24, "r²SCAN": 103.5, "PBEsol": 103.43}, "standard_deviation_of_their_initial_state_shifts_in_PBEsol_eV": 0.13, "slope_of_the_layer's_initial_state_shifts_along_z_in_PBEsol_eV_per_nm": 0.11, "part of the line that is screening by the other layers, in the continuum model, eV": -0.22}, {"line": "O 1s", "layer": "amorphous SiO₂", "inner_atoms": 42, "of_which_a_hole_counts_in_the_mean": 3, "shift_eV": "the zero", "O 1s binding energy from the valence edge of Si, eV": {"HSE06": 532.3, "r²SCAN": 532.63, "PBEsol": 532.79}, "standard_deviation_of_their_initial_state_shifts_in_PBEsol_eV": 0.1, "slope_of_the_layer's_initial_state_shifts_along_z_in_PBEsol_eV_per_nm": 0.11, "part of the line that is screening by the other layers, in the continuum model, eV": -0.22}], "the_same_atoms_in_the_clean_stack": [{"atom": "Si7", "place": "0.7 Å into the Si from interface 2", "bonds_angstrom": {"H136": 1.486, "Si17": 2.349, "Si16": 2.367, "Si8": 2.403}, "iao_charge": -0.01, "Si 2p shift, eV": {"HSE06": 0.21, "r²SCAN": 0.23, "PBEsol": 0.16}, "parts_of_PBEsol's_shift_eV": {"initial_state": -0.18, "final_state": 0.34}}, {"atom": "O215", "place": "2.9 Å into the amorphous SiO₂ from interface 2", "bonds_angstrom": {"Si143": 1.62, "Si163": 1.622}, "bond_angles_degrees": [131], "iao_charge": -0.93, "O 1s shift, eV": {"HSE06": -0.19, "r²SCAN": -0.21, "PBEsol": -0.2}, "parts_of_PBEsol's_shift_eV": {"initial_state": 0.0, "final_state": -0.2}}], "with_the_defect": [{"charge": "0", "net_spin_moment_mu_B": 0, "Fermi levels at which our DFT code's HSE06 has it lowest of the charges that stayed at the defect, in eV over the valence edge of Si where that layer comes nearest, in a gap of 1.13 eV": [0.0, 1.13], "place": "0.6 Å into the amorphous SiO₂ from interface 2", "new_bonds_angstrom": {"Si7–N259": 1.72, "N259–H260": 1.01, "N259–H261": 1.01}, "atoms_with_a_hole": [{"atom": "N259", "which": "added", "place": "0.6 Å into the amorphous SiO₂ from interface 2", "bonds_angstrom": {"H261": 1.008, "H260": 1.009, "Si7": 1.717}, "bond_angles_degrees": [109, 117, 118], "iao_charge": -0.93, "N 1s binding energy from the valence edge of Si, eV": {"HSE06": 397.41, "r²SCAN": 397.69, "PBEsol": 397.85}}, {"atom": "Si7", "which": "bonded to the added N", "place": "0.7 Å into the Si from interface 2", "bonds_angstrom": {"N259": 1.717, "Si17": 2.336, "Si16": 2.365, "Si8": 2.422}, "iao_charge": 0.39, "Si 2p shift, eV": {"HSE06": 0.46, "r²SCAN": 0.47, "PBEsol": 0.39}, "parts_of_PBEsol's_shift_eV": {"initial_state": -0.02, "final_state": 0.41}, "change_eV": {"HSE06": 0.24, "r²SCAN": 0.24, "PBEsol": 0.22}, "parts_of_PBEsol's_change_eV": {"initial_state": 0.16, "final_state": 0.06}}, {"atom": "O215", "which": "3.1 Å from the defect's centre", "place": "2.9 Å into the amorphous SiO₂ from interface 2", "bonds_angstrom": {"Si163": 1.626, "Si143": 1.628}, "bond_angles_degrees": [130], "iao_charge": -0.93, "O 1s shift, eV": {"HSE06": -0.1, "r²SCAN": -0.11, "PBEsol": -0.1}, "parts_of_PBEsol's_shift_eV": {"initial_state": 0.17, "final_state": -0.27}, "change_eV": {"HSE06": 0.09, "r²SCAN": 0.1, "PBEsol": 0.1}, "parts_of_PBEsol's_change_eV": {"initial_state": 0.17, "final_state": -0.07}}], "near_atoms_angstrom": {"N259": [-0.25, -0.06, -0.03], "H260": [-0.46, 0.76, -0.6], "H261": [-0.13, -0.85, -0.64], "Si7": [0.84, 0.15, 1.27], "O191": [1.53, 0.18, -2.46], "O215": [-1.17, -1.64, -2.38], "Si17": [-0.13, 1.83, 2.58], "O209": [2.19, -2.1, -1.22], "Si16": [0.95, -1.84, 2.54], "Si8": [3.11, 0.81, 0.73], "O205": [1.33, 2.63, -1.48], "O204": [-3.04, -1.25, -0.45], "Si160": [2.35, 1.51, -2.05], "Si143": [-2.67, -1.13, -2.02], "Si170": [2.12, -1.32, -2.63], "O235": [3.36, 1.13, -0.85], "O240": [-2.64, 0.41, -2.52], "O257": [-2.42, 3.09, 0.83], "O217": [-0.05, 4.16, 0.03], "O229": [1.09, -2.09, -3.62], "O135": [4.18, -0.33, 1.09], "Si163": [-0.53, -2.1, -3.8], "O134": [3.65, 2.06, 1.6]}, "PBEsol's initial-state changes of the near atoms' lines, with no hole, eV": {"Si7 2p": 0.16, "O191 1s": 0.06, "O215 1s": 0.17, "Si17 2p": -0.14, "O209 1s": 0.09, "Si16 2p": -0.08, "Si8 2p": -0.14, "O205 1s": 0.09, "O204 1s": -0.06, "Si160 2p": 0.05, "Si143 2p": 0.08, "Si170 2p": 0.08, "O235 1s": -0.02, "O240 1s": 0.1, "O257 1s": 0.01, "O217 1s": 0.03, "O229 1s": 0.08, "O135 1s": -0.07, "Si163 2p": 0.1, "O134 1s": -0.05}}], "agreement_of_the_functionals_on_the_changes": {"margin": 0.1, "all methods": {"on_each_atom's_sign": {"agree": 1, "disagree": 0, "too_close_to_tell": 1}, "on_each_pair's_order": {"agree": 1, "disagree": 0}}, "r²SCAN against HSE06": {"on_each_atom's_sign": {"agree": 1, "disagree": 0, "too_close_to_tell": 1}, "on_each_pair's_order": {"agree": 1, "disagree": 0}, "mean_difference": 0.005, "mean_absolute_difference_as_percent_of_the_mean_size": 3.0, "mean_absolute_difference_in_changes_between_atoms_as_percent_of_their_mean_size": 6.7}, "PBEsol against HSE06": {"on_each_atom's_sign": {"agree": 1, "disagree": 0, "too_close_to_tell": 1}, "on_each_pair's_order": {"agree": 1, "disagree": 0}, "mean_difference": -0.005, "mean_absolute_difference_as_percent_of_the_mean_size": 9.1, "mean_absolute_difference_in_changes_between_atoms_as_percent_of_their_mean_size": 20.0}}, "median minutes for one hole on 32 CPUs, with each functional starting from the last one's orbitals": {"PBEsol": 5.1, "r²SCAN": 6.1, "HSE06": 22.3}, "run_times": ["single points of the ground state in VASP, in PBEsol, then r²SCAN, then HSE06, 2 runs (258 to 260 atoms): 2,171 to 2,296 s each on 32 vCPUs (AMD EPYC, Intel Xeon).", "single points with a core hole in VASP, in PBEsol, then r²SCAN, then HSE06, 12 runs (258 to 260 atoms): 1,548 to 2,900 s each on 32 vCPUs (AMD EPYC, Intel Xeon)."]}